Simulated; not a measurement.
{"formula": "Ti6Mn5Fe", "space_group": "Immm", "property": "magnetic ground state among collinear orders", "method": {"name": "r²SCAN", "program": "dft", "known_error": "On metals of V to Ni other than oxides and halides in our tests, it told rightly whether a magnet has a net moment or is an antiferromagnet in 82 of 96, made strong magnets' net moments 14% too large on average, and gave moments to 13 of 22 that have no magnetic order. Its competing phases and elements may have used any of our builds. Put on one zero, their energies agreed within 0.13 meV per atom in nine of ten, but about one magnetic run in fifty ended in another state."}, "notes": ["The moments are spins alone, and a site's is that within a sphere whose radius is about 0.4 of its atom's shortest bond.", "A label such as Ti1 counts that element's sites, in the structure's order.", "Moments that are too large can reverse the polarisation's sign, as they do in iron.", "r²SCAN puts the magnetic metals Cr, Fe and Co too low in energy beside many of their compounds, so one that has been made can seem unstable, most of all where that element is among its competing phases.", "In our tests r²SCAN made most magnetic metals' net moments too large, a few by over half. A weak moment can be several times too large, and even a large one may not be real."], "caution": "Some of these results are doubtful; see the notes after them.", "structure": {"cell": {"a": 4.254, "b": 6.063, "c": 12.798}, "sites": [["Ti", "4g", 0, 0.257, 0], ["Ti", "8l", 0, 0.2465, 0.3338], ["Mn", "2b", 0, 0.5, 0.5], ["Mn", "4i", 0, 0, 0.1644], ["Mn", "4j", 0.5, 0, 0.3305], ["Fe", "2c", 0.5, 0.5, 0]], "relaxed_in": "r²SCAN", "starting_structure": "a calculated one from the Alexandria database"}, "values": {"magnetic_order": "ferrimagnetic", "kind_of_order_is_decided_in_this_method": true, "net_moment_μB_per_formula_unit": 4.89, "magnetisation_T": 0.35, "site_moments_μB": {"Ti1": -0.83, "Ti2": -0.83, "Mn1": 2.41, "Mn2": 2.16, "Mn3": 1.86, "Fe": 1.59}, "spin_polarisation_at_fermi_level_percent": -67, "list_of_orders": [{"order": "parallel spins on Mn1, Mn2, Mn3 and Fe with Ti1 and Ti2 opposed", "energy_meV_per_magnetic_atom": 0}, {"order": "spins opposed in none of the Mn1–Mn2 pairs at 2.98 Å, none of the Mn2–Mn3 pairs at 3.00 Å, half of the Fe–Mn1 pairs at 3.02 Å and none of the Mn2–Mn2 pairs at 4.25 Å (0.5 μB on Fe)", "energy_meV_per_magnetic_atom": 55}, {"order": "spins opposed in none of the Mn1–Mn2 pairs at 2.98 Å, all of the Mn2–Mn3 pairs at 3.00 Å, none of the Fe–Mn1 pairs at 3.02 Å and none of the Mn2–Mn2 pairs at 4.25 Å (0.4 to 2.6 μB on Mn)", "energy_meV_per_magnetic_atom": 62}, {"order": "spins opposed in all of the Mn1–Mn2 pairs at 2.98 Å, none of the Mn2–Mn3 pairs at 3.00 Å, all of the Fe–Mn1 pairs at 3.02 Å and none of the Mn2–Mn2 pairs at 4.25 Å (1.0 to 1.8 μB on Mn and 1.1 μB on Fe)", "energy_meV_per_magnetic_atom": 92}]}, "ground_state": {"method": "r²SCAN", "program": "dft", "energy_above_hull_meV_per_atom": 6}, "notes_on_the_results": {"notes": ["By their coarse meshes of k-points, the list's energies can be several meV off.", "The polarisation is averaged over about 0.1 eV, and is negative since it favours the minority spin.", "This is the lowest state found from 36 collinear starts. The list's distances and energies, per Mn or Fe atom, are from rougher runs with fewer k-points, on the structure relaxed from parallel spins. With the two compared states relaxed and with the full k-points, the best other state whose large spins aren't parallel (spins opposed in none of the Mn1–Mn2 pairs at 2.98 Å, all of Mn2–Mn3 at 3.00 Å, none of Fe–Mn1 at 3.02 Å and none of Mn2–Mn2 at 4.25 Å) lies 39 meV per Mn or Fe atom higher. The list leaves out further states, from +62 up.", "The best other state has relaxed into a structure that differs from the ground state's by a strain of up to 1.6% and shifts of up to 0.11 Å. A start with parallel spins that is relaxed from there reaches no clearly lower form."]}}